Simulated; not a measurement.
{"formula": "Mg2AuInSe4", "space_group": "I-42m", "property": "Mössbauer parameters", "of": {"nucleus": "197Au"}, "method": {"name": "r²SCAN+rVV10", "program": "dft", "known_error": "Those of linear gold(I) were 11 to 38% too small, and those of square-planar gold(III) up to 1.9 mm/s off, most of all where the measured one is near zero."}, "notes": ["Spin–orbit coupling is left out, which can move the gradients at and beside Au and In. In our tests it moved some heavy elements' by next to nothing, and Bi's in Bi₂Se₃ by over half.", "The line was fitted to shifts from −1.47 to +2.45 mm/s, so one outside that range may be further off."], "caution": "The crystal's structure or ground state is in some doubt; see the notes after the results.", "structure": {"cell": {"a": 6.027, "c": 11.69}, "sites": [["Mg", "4d", 0, 0.5, 0.25], ["Au", "2a", 0, 0, 0], ["In", "2b", 0, 0, 0.5], ["Se", "8i", 0.2478, 0.2478, 0.3719]], "relaxed_in": "r²SCAN+rVV10", "starting_structure": "a calculated one from the Alexandria database"}, "values": {"sites": {"Au": {"isomer_shift_mm_per_s": null, "quadrupole_splitting_mm_per_s": 0.28, "Vzz_1e21_V_per_m2": 2.68, "asymmetry": 0, "Vzz_axis": "along c"}}}, "ground_state": {"method": "r²SCAN+rVV10", "program": "dft", "energy_above_hull_meV_per_atom": 84, "magnetic_order": "none"}, "notes_on_the_results": {"notes": ["The parameters are for atoms at rest. Velocities are for the γ ray of 77.3 keV. The splitting has the sign of eQVzz, for the ground level's tabulated quadrupole moment Q of +547 mb (Stone, IAEA, INDC(NDS)-0833, 2021).", "At Au the isomer shift comes out as −2.83 mm/s.", "By Löwdin's projections in the DFT code, Au's d orbitals hold 9.85 electrons, and dxy + dx²−y² − (dxz + dyz)/2 − dz² is +0.02, with z along the axis of Vzz. These counts move charge from anions to cations, so they compare only between sites with like neighbours, and to about 0.03 electron. A positive imbalance makes Vzz more positive, but uneven p orbitals, which aren't counted, often outweigh it.", "The isomer shift is against a source in Pt, from the density at the nucleus by a straight line that is fitted to the measured shifts of 12 sites. It misses those by nearly a fifth of their range, so the shift isn't given as a value.", "The remaining notes are on the crystal's structure and ground state.", "At its size, the gap in r²SCAN+rVV10 is typically 20 to 40% too narrow, by our tests, and can be under half the real one."]}, "run_times": {"this_property": ["r²SCAN+rVV10 single point with electric field gradients (8 atoms, 200 k-points): 32 s on 4 vCPUs (Intel Xeon).", "r²SCAN+rVV10 single point (8 atoms, 200 k-points): 24 s on 4 vCPUs (AMD EPYC).", "Together these used 3.7 vCPU-minutes."]}}